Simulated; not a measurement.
{"series": "Cr on Si's site in 4H-SiC, at each charge, as a scatterer of heat", "what_changes": "the charge", "about": "These values are gathered from the members' own records, and the series may have further members that aren't given here. A pair of members is compared in the methods that have both. The methods disagree on it if two put it in opposite orders, each by more than any stated margin, and it's otherwise too close to tell if one is within that margin. Signs are counted likewise. A percentage is null where the mean size is within the margin. Agreement between methods doesn't show that they're right.", "quantities": [{"quantity": "the thermal resistivity that 1e20 defects per cm³ add at 300 K, in m K/kW", "methods_and_checks": ["Each value is from VASP's force constants in that method, our T-matrix for one defect, and phono3py's Boltzmann equation, with our own sum over the three lowest branches. HSE06 and PBEsol take part of their force constants from r²SCAN, so the three aren't independent. Scattering by free carriers is left out, and for dopants that give them the measured added resistivity is typically four times r²SCAN's. For other impurities r²SCAN's is typically off by a factor of 1.6, either way. Both missed our pass mark of 1.5. Defects nearly always lower the conductivity, so the tally of signs says little here."], "members": [{"member": "a charge of +1", "note": "It's rough in every method, for a reason that its own record gives. It's at 2b (0.3333, 0.6667, 0.25).", "r²SCAN": 1.87, "HSE06": 1.85, "PBEsol": 2.01}, {"member": "a charge of 0", "note": "It's at 2b (0.3333, 0.6667, 0.25).", "r²SCAN": 1.85, "HSE06": 1.8, "PBEsol": 2.01}, {"member": "a charge of −1", "note": "It's rough in PBEsol, for a reason that its own record gives. It's at 2b (0.3333, 0.6667, 0.25).", "r²SCAN": 4.88, "PBEsol": 3.59}], "agreement": {"all methods": {"on_each_member's_sign": {"agree": 3, "disagree": 0}, "on_each_pair's_order": {"agree": 2, "disagree": 0, "too_close_to_tell": 1}}, "PBEsol against r²SCAN": {"on_each_member's_sign": {"agree": 3, "disagree": 0}, "on_each_pair's_order": {"agree": 2, "disagree": 0, "too_close_to_tell": 1}, "mean_difference": -0.33, "mean_absolute_difference_as_percent_of_the_mean_size": 18.5, "mean_absolute_difference_in_changes_between_members_as_percent_of_their_mean_size": 47.9}, "HSE06 against r²SCAN": {"on_each_member's_sign": {"agree": 2, "disagree": 0}, "on_each_pair's_order": {"agree": 1, "disagree": 0}, "mean_difference": -0.035, "mean_absolute_difference_as_percent_of_the_mean_size": 1.9, "mean_absolute_difference_in_changes_between_members_as_percent_of_their_mean_size": 150.0}}}, {"quantity": "the fall in the conductivity, as a mean over directions, at 300 K with 1e20 defects per cm³, in per cent", "methods_and_checks": ["Each value is from VASP's force constants in that method, our T-matrix for one defect, and phono3py's Boltzmann equation, with our own sum over the three lowest branches. HSE06 and PBEsol take part of their force constants from r²SCAN, so the three aren't independent. Scattering by free carriers is left out, and for dopants that give them the measured added resistivity is typically four times r²SCAN's. For other impurities r²SCAN's is typically off by a factor of 1.6, either way. Both missed our pass mark of 1.5. Defects nearly always lower the conductivity, so the tally of signs says little here."], "members": [{"member": "a charge of +1", "note": "It's rough in every method, for a reason that its own record gives. It's at 2b (0.3333, 0.6667, 0.25).", "r²SCAN": 43.6, "HSE06": 45.6, "PBEsol": 45.5}, {"member": "a charge of 0", "note": "It's at 2b (0.3333, 0.6667, 0.25).", "r²SCAN": 43.2, "HSE06": 44.9, "PBEsol": 45.5}, {"member": "a charge of −1", "note": "It's rough in PBEsol, for a reason that its own record gives. It's at 2b (0.3333, 0.6667, 0.25).", "r²SCAN": 66.8, "PBEsol": 59.8}], "agreement": {"margin": 1.0, "all methods": {"on_each_member's_sign": {"agree": 3, "disagree": 0}, "on_each_pair's_order": {"agree": 2, "disagree": 0, "too_close_to_tell": 1}}, "PBEsol against r²SCAN": {"on_each_member's_sign": {"agree": 3, "disagree": 0}, "on_each_pair's_order": {"agree": 2, "disagree": 0, "too_close_to_tell": 1}, "mean_difference": -0.933, "mean_absolute_difference_as_percent_of_the_mean_size": 7.3, "mean_absolute_difference_in_changes_between_members_as_percent_of_their_mean_size": 39.4}, "HSE06 against r²SCAN": {"on_each_member's_sign": {"agree": 2, "disagree": 0}, "on_each_pair's_order": {"agree": 0, "disagree": 0, "too_close_to_tell": 1}, "mean_difference": 1.85, "mean_absolute_difference_as_percent_of_the_mean_size": 4.3, "mean_absolute_difference_in_changes_between_members_as_percent_of_their_mean_size": null}}}, {"quantity": "the guest's mean stiffness against being moved alone, as a change in per cent from that of the atom that it replaces", "methods_and_checks": ["Each value is from VASP's force constants in that method, our T-matrix for one defect, and phono3py's Boltzmann equation, with our own sum over the three lowest branches. HSE06 and PBEsol take part of their force constants from r²SCAN, so the three aren't independent. Scattering by free carriers is left out, and for dopants that give them the measured added resistivity is typically four times r²SCAN's. For other impurities r²SCAN's is typically off by a factor of 1.6, either way. Both missed our pass mark of 1.5."], "members": [{"member": "a charge of +1", "note": "It's rough in every method, for a reason that its own record gives. It's at 2b (0.3333, 0.6667, 0.25).", "r²SCAN": -4.0, "HSE06": -6.0, "PBEsol": -2.0}, {"member": "a charge of 0", "note": "It's at 2b (0.3333, 0.6667, 0.25).", "r²SCAN": -16.0, "HSE06": -16.0, "PBEsol": -17.0}, {"member": "a charge of −1", "note": "It's rough in PBEsol, for a reason that its own record gives. It's at 2b (0.3333, 0.6667, 0.25).", "r²SCAN": -28.0, "PBEsol": -27.0}], "agreement": {"margin": 2.0, "all methods": {"on_each_member's_sign": {"agree": 2, "disagree": 0, "too_close_to_tell": 1}, "on_each_pair's_order": {"agree": 3, "disagree": 0}}, "PBEsol against r²SCAN": {"on_each_member's_sign": {"agree": 2, "disagree": 0, "too_close_to_tell": 1}, "on_each_pair's_order": {"agree": 3, "disagree": 0}, "mean_difference": 0.667, "mean_absolute_difference_as_percent_of_the_mean_size": 8.3, "mean_absolute_difference_in_changes_between_members_as_percent_of_their_mean_size": 12.5}, "HSE06 against r²SCAN": {"on_each_member's_sign": {"agree": 2, "disagree": 0}, "on_each_pair's_order": {"agree": 1, "disagree": 0}, "mean_difference": -1.0, "mean_absolute_difference_as_percent_of_the_mean_size": 10.0, "mean_absolute_difference_in_changes_between_members_as_percent_of_their_mean_size": 16.7}}}]}